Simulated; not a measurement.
{"formula": "La6Mg5Sn", "space_group": "Cmmm", "property": "Bader charges", "method": {"name": "r²SCAN, with Bader's analysis of the density", "program": "our DFT code", "known_error": "In our tests on over 100 crystals, our DFT code's and VASP's mean charges of an element differed by 0.01 e in the median, and by about 0.3 e at most, in perchlorates, where our DFT code's match a calculation with all the electrons."}, "notes": ["Sites are numbered by element in the order of the structure's list, and are given only where an element's atoms differ by 0.05 e or more.", "A Bader charge is not an oxidation state: in a salt it's usually smaller, and in an alloy it also counts how the atoms share the space.", "Our own script averages the atoms' charges, and gives any maximum of the density on a bond between two like atoms of a non-metal or metalloid to those atoms.", "Electrons between the atoms, as in an electride, count as an atom's unless the density has a maximum there.", "The values leave out spin–orbit coupling."], "structure": {"cell": {"a": 5.627, "b": 16.923, "c": 7.9}, "sites": [["La", "4k", 0, 0, 0.2563], ["La", "8n", 0, 0.3355, 0.2489], ["Mg", "2b", 0.5, 0, 0], ["Mg", "4i", 0, 0.1661, 0], ["Mg", "4j", 0, 0.1742, 0.5], ["Sn", "2c", 0.5, 0, 0.5]], "relaxed_in": "r²SCAN", "starting_structure": "a calculated one from the Alexandria database"}, "values": {"mean_charges_e": {"La": 0.79, "Mg": -0.56, "Sn": -1.94}, "charges_of_unlike_sites_e": {"La1": 0.88, "La2": 0.75, "Mg1": -0.55, "Mg2": -0.63, "Mg3": -0.51}, "mean_basin_volumes_Å3": {"La": 31.1, "Mg": 29.2, "Sn": 43.6}}, "ground_state": {"method": "r²SCAN", "program": "our DFT code", "energy_above_hull_meV_per_atom": 27, "magnetic_order": "none"}, "run_times": {"this_property": ["Our DFT code, r²SCAN single point with Bader charges (12 atoms, 300 k-points): 16 s on 16 vCPUs (AMD EPYC)."]}}